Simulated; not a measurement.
{"formula": "Co3ZnC", "space_group": "Pm-3m", "property": "surface energy and work function", "of": {"face": "(1 1 1)", "terminations": ["C, with Co3Zn at 1.07 Å beneath it as cut", "Co3Zn, with C at 1.07 Å beneath it as cut"]}, "method": {"name": "r²SCAN on a slab", "program": "dft", "known_error": "In our r²SCAN tests on four faces of Fe and Ni, work functions were 0.25 to 1.0 eV too low, and Fe's mean surface energy matched measurement; other magnets' are untested."}, "notes": ["The slab was started in the crystal's magnetic order, and no other was tried at the face.", "The surface stress is rough: in our test on one face of a metal, it went from 0.8 to 1.9 N/m with the mesh and the thickness.", "The moments are sizes, for each element's outermost atoms, however deep those lie. Each is within a sphere whose radius is about 0.4 of its atom's shortest bond, so a change in that bond at the face changes the value by that alone.", "The cut breaks 24.9 Co–Co (2.61 Å), 24.9 Co–Zn (2.63 Å) and 12.4 Co–C (1.85 Å) bonds per nm², for the two new faces together.", "The slab's two sides differ, so its energy and stress are their means, and any pair of numbers is in the order of the terminations.", "The slab is bare and stoichiometric. A learned potential (PET-OMat) chose its cut and starting positions, from which r²SCAN relaxed it, with its middle held. A reconstruction may have been missed, and no other thickness was tried.", "The remaining notes are on the crystal's structure and ground state.", "r²SCAN puts the magnetic metals Cr, Fe and Co too low in energy beside many of their compounds, so one that has been made can seem unstable, most of all where that element is among its competing phases.", "r²SCAN can give a metal moments that are too large, or that the real one lacks, and can choose the wrong order."], "caution": "The crystal's structure or ground state is in some doubt; see the notes after the results.", "values": {"mean_surface_energy_J_per_m2": 2.19, "work_function_eV": [5.44, 4.82], "mean_tensile_surface_stress_averaged_over_directions_N_per_m": 1.8, "outer_atoms_move_out_from_slab_middle_A": [{"C": -0.09}, {"Zn": 0.07, "Co": -0.07}], "moment_within_spheres_of_topmost_atoms_μB": [{"Co": 1.07}, {"Co": 1.65}], "their_moment_within_spheres_in_the_crystal_μB": [{"Co": 1.01}, {"Co": 1.01}]}, "structure": {"cell": {"a": 3.722}, "sites": [["Co", "3c", 0, 0.5, 0.5], ["Zn", "1a", 0, 0, 0], ["C", "1b", 0.5, 0.5, 0.5]], "relaxed_in": "r²SCAN", "starting_structure": "a calculated one from the Materials Project", "slab": {"atoms": 40, "thickness_A": 17.1, "surface_cell": {"a": 5.28, "b": 5.28, "gamma": 120.0}}}, "ground_state": {"method": "r²SCAN", "program": "dft", "energy_above_hull_meV_per_atom": 131, "magnetic_order": "antiferromagnetic"}, "notes_on_the_results": {"notes": ["Another cut of this face gives 2.15 J/m².", "The remaining notes are on the crystal's structure and ground state.", "In its magnetic order, a distortion strains the crystal by up to 0.5%, which is averaged out in the structure that is given."]}, "run_times": {"this_property": ["The learned potential PET-OMat, first guess at the structure, which DFT may not use (20 atoms): 8 s on 4 vCPUs (Intel Xeon).", "The learned potential PET-OMat, screening and relaxations of candidate slabs, 3 runs (at most 96 atoms): from 48 s (1 face) to 60 s (3 faces) on 16 vCPUs (AMD EPYC), summing to 2.7 min.", "r²SCAN relaxation in a fixed cell, 5 runs (spin-polarised, cell with vacuum): from 71 s (40 atoms, 49 k-points, 6 steps) to 7.8 min (80 atoms, 16 k-points, 6 steps) on 16 vCPUs (AMD EPYC), summing to 23 min.", "r²SCAN single point, 9 runs (spin-polarised): from 60 s (20 atoms, 968 k-points) to 7.9 min (80 atoms, 36 k-points, cell with vacuum) on 16 vCPUs (AMD EPYC), summing to 41 min.", "Together these used 18 vCPU-hours.", "These runs were for 5 cuts of its faces together."]}}